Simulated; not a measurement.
{"film": "amorphous In–Ga–Zn oxide (In:Ga:Zn = 1:3:2)", "defect": "one N in place of an O", "series": "N atoms in place of O in amorphous In–Ga–Zn oxide (In:Ga:Zn = 1:3:2), from site to site", "method": "Plane-wave PAW DFT in our DFT code, at the one k-point (¼, ¼, ¼) and at the film's own fixed lattice. r²SCAN found the structures, with the middle of a smooth cutoff at 330 eV in the searches and then at 540 eV. HSE06, DD-PBE0 and HISS are single points at those structures, at 510 eV. DD-PBE0 has 1/ε∞ = 0.294 of exact exchange, by the film's calculated ε∞, and HISS is a double range-separated hybrid. An even number of electrons was relaxed without spin, and then tested for a lower magnetic state in r²SCAN, but not in the hybrids. \"HSE06, relaxed\" is no single point, but has each structure converged again in HSE06. At each charge DFT relaxed starting structures about the site. Where a first round of those gave a form of the wanted sort, with an even number of electrons, a learned potential proposed more. The lowest form of that sort was taken, which needn't be the lowest in the cell. Where hops were searched, it then settled, step by step, into any lower minimum that it reaches with its charge kept, either over less than 0.2 eV or, if that minimum is no hop away, by a way no higher than its lowest hop. The film wasn't annealed about it. At −1 it's the ion N³⁻ at the chosen O's site, or within 2.5 Å of it. At 0 that N has one hole, and at +1 it's bonded to a neighbouring O, wherever the two then lie. A lone N with two holes, or one that is bonded to several O, wasn't searched. A single hole counts as trapped if two atoms have at least 0.45 of its spin in r²SCAN, by Hirshfeld's moments. r²SCAN tends to spread a hole, and to distort the film too little about it. It may find none where a hybrid would, and the hybrids' single points may bind one too weakly. That, or a missed form, would make the correlation energy U too low. A formation energy has the Fermi level at the same method's conduction edge, counts N from ½N₂ and O from ½O₂ at rest, and has Kumagai and Oba's correction for a charge's images. A level (q/q′) is the Fermi level at which those charges' lowest forms tie. Unless they say otherwise, levels are counted from the same method's conduction edge in the perfect cell, with its atoms at rest, so a positive one is in the band. The valence edge is that cell's highest filled level, and a level under it means that the holes would rather be in the band. Two charges' forms may lie at different places, and what is calculated from both then includes the energy of that move. The edges are from a 2×2×2 mesh through Γ. Electrons that spread over more than a quarter of the atoms are the band's, and give no value. Atoms' charges and spins, lengths and harmonic wavenumbers are r²SCAN's, the last with all but the defect's own atoms held. A free energy adds the ideal gases, those atoms' modes and an O₂'s spin states, less the chosen O's three modes for each O of the film that those atoms include or replace, and no other change in the film's vibrations or edges. To see whether the glass itself had relaxed, each of r²SCAN's forms was undone and relaxed, which can miss a gain. A form one hop away wasn't, and may include one. It's the end of a hop that was recorded, and others may end lower. In, Ga and Zn count as bonded to O, F or N within 2.65, 2.35 and 2.5 Å, and to Cl within 0.35 more. Two anions are bonded within 2.1 Å, or 2.3 with Cl. A metal's count of O leaves out an added O₂. Its bond to O is broken or made if it passes that length by 0.15 Å on both sides. Coordinates are in Å from the middle of the defect's anions, or from the O that has most of a lone hole, as are a form's distances to the chosen site and to other forms. The film's change leaves out any atom that is added or taken out, with its bonds.", "film's_making": "The film is modelled by 8 cubic, periodic and stoichiometric cells of 168 atoms, with no surface and no hydrogen of their own. A learned potential cooled each from a melt, at 10 K/ps from 1,900 to 700 K, at no pressure. r²SCAN relaxed the cells to zero pressure, though a cube keeps a shear stress of about 1 GPa, and aged them: it put a vacancy (neutral, and +2) or a proton at each O, or a hydride beside each metal atom, relaxed, undid that and relaxed again, and kept any form that was over 0.04 eV lower with no O–O or metal–metal bond. A wider search can still find lower ones. A sputtered or ALD film isn't made so, and its structure may differ.", "known_errors": "At 30 sites of ten such defects in three compositions, r²SCAN's search was repeated with up to twice the starts and other random shakes. Of their 55 forms, 51 kept their energy within 0.05 eV. The other four differed by 0.3 to 0.5 eV (20 to 35% of r²SCAN's mean gap), two each way, so a search can miss a lower form. In cells four times as large, relaxed again in r²SCAN at the lower cutoff and with no new search, 55 formation energies moved by 0.13 eV, and 39 levels by 0.12 (root mean squares; both about 9% of that gap). Those of charged added O, of two holes and of two trapped electrons moved by up to 0.5. At the same structures, 16 r²SCAN levels differed in VASP by 0.04 eV, and 47 formation energies by 0.08 (root mean squares; 3 and 6% of that gap). From each method's conduction edge, 27 two-electron levels of added O, and of N, F or Cl in an O's place, lay on average 0.60 eV higher in r²SCAN than in the RPA with G₀W₀'s edge, and 0.42 higher in HSE06 (20 and 14% of G₀W₀'s gap). DD-PBE0's and HISS's differed from the RPA's by 2 and 4% of it (root mean squares).", "lab_check": "No energy or level of this defect in an amorphous film was compared with a measurement, so those and their trends with composition are unchecked. In crystals, the enthalpies of making Zn₃N₂, GaN and InN from their metals' oxides and N₂, with O₂ given off, were compared with measured ones, at 298 K and with r²SCAN's harmonic modes. HSE06's were 8% too low (0.39 eV for each N; a root mean square), which misses our bar of 0.2 eV, DD-PBE0's 8%, r²SCAN's 6% and HISS's 3%. HSE06's changes between metals were off by 22% of the measured changes, within our bar of 50%. In crystalline ZnO, the (0/−1) level's depth under the conduction edge was compared with a measured optical threshold. HSE06's was 45% too shallow (0.95 eV), which misses our bar of 0.3 eV, r²SCAN's 72%, DD-PBE0's 30% and HISS's 27%, though a threshold can overstate a level's depth. There HSE06 puts most of the neutral form's hole on N, as is observed. The level's change between oxides is unchecked. HSE06's gap of amorphous InGaZnO₄ is 21% under measured ones, and DD-PBE0's and HISS's are 8 to 9% over.", "cell": {"atoms": "In12 Ga36 Zn24 O96", "side_Å": 12.92, "film's_density_g/cm³": 5.48}, "site": "cell 4, site 145 (In2Ga), an O that was chosen at random, apart from its cell's others", "that_O_in_the_perfect_film": {"its_metals_(and_how_many_O_each_has)": "Ga at 1.85 Å (5 O), In at 2.09 Å (5 O), In at 2.09 Å (6 O)", "Bader_charge_e": -1.28, "electron's_potential_energy_over_the_mean_at_O_eV": 0.24, "atoms_within_3.5_Å_of_it_xyz": "O 0.00 0.00 0.00; Ga 1.04 0.63 1.39; In 0.71 -1.68 -1.02; In -0.55 1.72 -1.05; O -0.39 2.13 1.34; O 2.59 -0.08 0.43; O -1.23 -1.58 -1.82; O -2.60 1.51 -0.33; O 1.95 -0.65 -2.33; Ga 2.78 0.65 -1.33; O 1.13 -0.43 2.91; Ga -2.40 -1.99 -0.46; O 1.76 2.24 -1.38; O -0.73 0.96 -3.02; Ga -2.21 1.96 1.42; O -2.95 -1.14 1.09"}, "cell's_gap_eV": {"r²SCAN": 1.77, "HSE06": 2.94, "DD-PBE0": 4.08, "HISS": 3.84, "HSE06, relaxed": 2.99}, "calculated_static_permittivity_in_the_correction": 11.3, "charges": [{"charge": "+1", "starting_structures": "33", "it_is": "N bonded to an O", "bonds": ["O–N at 1.471 Å"], "its_anions": [{"atom": "O", "its_metals_(and_how_many_O_each_has)": "Ga at 1.89 Å (4 O)", "Bader_charge_e": -0.83}, {"atom": "N", "its_metals_(and_how_many_O_each_has)": "Ga at 1.92 Å (4 O), In at 2.14 Å (4 O), In at 2.17 Å (5 O)", "Bader_charge_e": -0.88}], "from_the_chosen_site_Å": 0.94, "film's_change": {"furthest_move": "O by 1.70 Å", "move_over_0.5_Å": "2 O, 1 Ga and 1 Zn", "bonds_broken": "1 Ga–O and 3 Zn–O", "bonds_made": "1 Ga–O and 3 Zn–O"}, "atoms_within_3.5_Å_xyz": "O -0.65 -0.23 0.26; N 0.65 0.23 -0.26; Ga -1.25 -1.66 -0.81; Ga 1.77 0.93 1.13; In 0.27 2.09 -1.31; In 1.76 -1.27 -1.30; O 0.40 2.46 1.17; O -0.12 -1.58 -2.27; O -1.81 2.09 -0.61; Ga -1.42 2.32 1.17; O 1.87 -0.16 2.62; O -0.94 -3.12 0.29; O 3.32 0.16 0.04; O 0.15 1.24 -3.27", "its_own_atoms'_wavenumbers_cm⁻¹": [870, 709, 540, 500, 308, 249], "highest_filled_Kohn–Sham_level,_where_it's_over_the_valence_edge_and_lies_at_the_defect,_from_the_conduction_edge_eV": {"r²SCAN": -1.24, "HSE06": -2.3, "DD-PBE0": -3.41, "HISS": -3.2, "HSE06, relaxed": -2.26}, "formation_energy_eV": {"r²SCAN": 5.2, "HSE06": 5.33, "DD-PBE0": 5.87, "HISS": 5.97, "HSE06, relaxed": 5.34}, "of_which_the_images'_correction_in_r²SCAN_eV": 0.11, "to_add_for_a_free_energy_eV": {"against": "1 bar of N₂ and 0.2 bar of O₂"}}, {"charge": "0", "starting_structures": "8, of which 1 shared their charge with a band, or had no bond to hold it and 5 trapped their charge on other atoms", "its_anions": [{"atom": "N", "its_metals_(and_how_many_O_each_has)": "Ga at 1.88 Å (4 O), In at 2.12 Å (5 O), In at 2.13 Å (4 O)", "Bader_charge_e": -1.12, "spin": 0.77}], "atoms_with_at_least_0.1_of_the_hole's_spin": [{"atom": "N", "its_metals_(and_how_many_O_each_has)": "Ga at 1.88 Å (4 O), In at 2.12 Å (5 O), In at 2.13 Å (4 O)", "Bader_charge_e": -1.12, "spin": 0.77, "is_the_defect's_own_atom": true}], "from_the_chosen_site_Å": 0.12, "film's_change": {"furthest_move": "In by 0.12 Å"}, "atoms_within_3.5_Å_xyz": "N 0.00 0.00 0.00; Ga 0.93 0.67 1.50; In -0.65 1.74 -1.04; In 0.55 -1.77 -1.05; O 2.51 0.00 0.49; O -0.52 2.16 1.44; O -1.39 -1.59 -1.82; O 1.86 -0.68 -2.26; Ga 2.66 0.66 -1.29; O -2.70 1.53 -0.27; O 1.68 2.27 -1.37; O 1.05 -0.40 3.00; Ga -2.54 -2.03 -0.45; O -0.87 0.97 -3.02; Ga -2.33 2.01 1.47; O -3.05 -1.15 1.10", "formation_energy_eV": {"r²SCAN": 4.69, "HSE06": 4.74, "DD-PBE0": 4.75, "HISS": 4.81, "HSE06, relaxed": 4.74}}, {"charge": "−1", "starting_structures": "25", "it_is": "a nitride ion", "its_anions": [{"atom": "N", "its_metals_(and_how_many_O_each_has)": "Ga at 1.89 Å (4 O), Ga at 1.97 Å (4 O), In at 2.07 Å (4 O), In at 2.26 Å (5 O)", "Bader_charge_e": -1.59}], "from_the_chosen_site_Å": 0.38, "film's_change": {"furthest_move": "Ga by 1.39 Å", "move_over_0.5_Å": "1 Ga and 1 O", "bonds_broken": "1 In–O and 1 Ga–O", "bonds_made": "1 Ga–O"}, "atoms_within_3.5_Å_xyz": "N 0.00 0.00 0.00; Ga 1.28 0.75 1.18; Ga -1.61 0.72 0.88; In 0.96 -1.48 -1.07; In -0.27 1.86 -1.24; O -0.20 2.20 1.07; O -2.30 1.35 -0.74; O 2.79 -0.02 0.15; O -0.89 -1.67 -2.13; O -2.66 -0.99 0.79; Ga -2.08 -1.95 -0.76; O 1.42 -0.33 2.71; O 2.14 -0.57 -2.53; O -0.39 1.02 -3.24; Ga 3.00 0.76 -1.60", "its_own_atoms'_wavenumbers_cm⁻¹": [768, 618, 372], "highest_filled_Kohn–Sham_level,_where_it's_over_the_valence_edge_and_lies_at_the_defect,_from_the_conduction_edge_eV": {"r²SCAN": -1.23, "HSE06": -2.2, "DD-PBE0": -3.29, "HISS": -3.03}, "formation_energy_eV": {"r²SCAN": 4.23, "HSE06": 3.96, "DD-PBE0": 3.56, "HISS": 3.9}, "of_which_the_images'_correction_in_r²SCAN_eV": 0.11, "to_add_for_a_free_energy_eV": {"against": "1 bar of N₂ and 0.2 bar of O₂", "100 °C": -0.05}}], "between_the_charges'_forms_in_r²SCAN_Å": {"+1 and 0": 1.0, "+1 and −1": 0.7, "0 and −1": 0.5}, "levels_from_the_conduction_edge_eV": {"(+1/−1)": {"r²SCAN": -0.49, "HSE06": -0.68, "DD-PBE0": -1.16, "HISS": -1.03}, "(+1/0)": {"r²SCAN": -0.51, "HSE06": -0.59, "DD-PBE0": -1.13, "HISS": -1.15, "HSE06, relaxed": -0.61}, "(0/−1)": {"r²SCAN": -0.46, "HSE06": -0.78, "DD-PBE0": -1.19, "HISS": -0.92}}, "those_levels_over_the_valence_edge_eV": {"(+1/−1)": {"r²SCAN": 1.28, "HSE06": 2.26, "DD-PBE0": 2.92, "HISS": 2.81}, "(+1/0)": {"r²SCAN": 1.26, "HSE06": 2.35, "DD-PBE0": 2.95, "HISS": 2.69, "HSE06, relaxed": 2.38}, "(0/−1)": {"r²SCAN": 1.31, "HSE06": 2.17, "DD-PBE0": 2.89, "HISS": 2.93}}, "correlation_energy_U,_the_second_electron's_level_less_the_first's_eV": {"r²SCAN": 0.06, "HSE06": -0.19, "DD-PBE0": -0.06, "HISS": 0.24}, "stablest_of_these_charges_at_the_conduction_edge,_before_any_hop": {"r²SCAN": "−1", "HSE06": "−1", "DD-PBE0": "−1", "HISS": "−1"}, "those_methods_agree_on_it": true, "formation_energy_of_this_site's_bare_vacancy,_before_any_settling_elsewhere,_by_charge_eV": {"+2": {"r²SCAN": 3.43, "HSE06": 3.67, "DD-PBE0": 4.68, "HISS": 4.65, "HSE06, relaxed": 3.71}, "0": {"r²SCAN": 3.68, "HSE06": 3.46, "DD-PBE0": 3.56, "HISS": 3.92, "HSE06, relaxed": 3.46}}, "energy_of_filling_it_from_½N₂,_with_electrons_at_the_conduction_edge_eV": {"from charge 0 to −1": {"r²SCAN": 0.55, "HSE06": 0.51, "DD-PBE0": 0.0, "HISS": -0.02}, "from charge +2 to −1": {"r²SCAN": 0.8, "HSE06": 0.3, "DD-PBE0": -1.12, "HISS": -0.76}}, "notes": ["At charge −1, relaxing in HSE06 led to another structure, with a move of 1.4 Å, so that has no value."], "note_on_the_runs": "A run of rough relaxations has up to four, with the time of all and the steps of the longest.", "run_times": ["rough r²SCAN relaxations of a search, in our DFT code, 39 runs (168 atoms): 90 to 2,219 s each on 4 vCPUs (AMD EPYC, Intel Xeon).", "relaxations with a learned potential, and not DFT, 2 runs (168 atoms): 6 to 7 s each on one shared H100.", "r²SCAN relaxation and single point, in our DFT code, 3 runs (168 atoms): 256 to 479 s each on 8 vCPUs (AMD EPYC, Intel Xeon).", "single points in HSE06, DD-PBE0, HISS, with the search for lower states, in our DFT code, 3 runs (168 atoms): 40 to 101 s each on one H100.", "HSE06 relaxation and single point, in our DFT code, 3 runs (168 atoms): 31 to 67 s each on one H100.", "r²SCAN force constants by finite differences, in our DFT code, 3 runs (168 atoms): 256 to 386 s each on 8 vCPUs (AMD EPYC, Intel Xeon).", "the molecule N₂ in each method, with its modes, in our DFT code (2 atoms): 301 s on 8 vCPUs (Intel Xeon).", "the molecule O₂ in each method, in our DFT code (2 atoms): 68 s on one H200.", "rough r²SCAN relaxations of a search, in our DFT code (168 atoms): 7 s on one H200.", "r²SCAN relaxation and single point, in our DFT code (168 atoms): 17 s on one H200.", "single points in HSE06, DD-PBE0, HISS, with the search for lower states, in our DFT code (168 atoms): 49 s on one H200.", "HSE06 relaxation and single point, in our DFT code (168 atoms): 21 s on one H200.", "single points in r²SCAN, HSE06, DD-PBE0, HISS, with the search for lower states, in our DFT code (168 atoms): 129 s on one H200.", "single points in HSE06, with the search for lower states, in our DFT code (168 atoms): 38 s on one H200."]}